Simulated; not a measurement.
{"formula": "TlCeW2O8", "space_group": "C2/c", "property": "magnetic ground state among collinear orders", "method": {"name": "r²SCAN+U (U = 1 eV on Ce and 3 eV on W)", "program": "dft", "known_error": "On oxides and halides of Ce and uranium we have tested it on only two measured magnets, which are too few to give its error."}, "notes": ["The moments are spins alone, and a site's is that within a sphere whose radius is about 0.4 of its atom's shortest bond.", "The values with spin–orbit coupling rest on a further run, with no atom moved and the spins started along c. All the others leave it out. A small change in Ce's spin doesn't show that the coupling matters little.", "The electrons with a U may settle in several states, and this is the lowest that a search found in this cell. The moment on Ce is the spin alone, without the orbital moment, which opposes the spin and is usually larger.", "In our tests on UO₂, CeO₂ and CeF₃, the gap in r²SCAN+U was about 1 to 3 eV too narrow (against the measured gaps in Chen and Kaltsoyannis, J. Phys. Chem. C 126, 11426, 2022; Lukens et al., Chemical Science, 2023; and Itoh et al., Journal of Luminescence, 2009).", "With spin–orbit coupling a gap in r²SCAN+U is usually too narrow, so it needn't be nearer the real one than the gap without."], "caution": "Some of these results are doubtful; see the notes after them.", "values": {"magnetic_order": "antiferromagnetic", "kind_of_order_is_decided_in_this_method": false, "net_moment_μB_per_formula_unit": 0.0, "site_moments_μB": {"Ce": [0.94, -0.94]}, "with_spin_orbit": {"sizes_of_spin_moments_μB": {"Ce": 0.93}}, "without_it_on_the_same_k_points": {"sizes_of_spin_moments_μB": {"Ce": 0.94}}, "list_of_orders": [{"order": "spins opposed in all of the Ce–Ce pairs at 4.19 Å and none at 6.17 Å", "energy_meV_per_magnetic_atom": -0.2}, {"order": "spins opposed in all of the Ce–Ce pairs at 4.19 Å and half at 6.17 Å", "energy_meV_per_magnetic_atom": -0.2}, {"order": "the ground state's order (spins opposed in all of the Ce–Ce pairs at 4.19 Å and all at 6.17 Å)", "energy_meV_per_magnetic_atom": -0.2}, {"order": "spins opposed in half of the Ce–Ce pairs at 4.19 Å and none at 6.17 Å", "energy_meV_per_magnetic_atom": -0.1}, {"order": "parallel spins", "energy_meV_per_magnetic_atom": 0}]}, "structure": {"cell": {"a": 10.926, "b": 10.78, "c": 7.622, "beta": 130.55}, "sites": [["Tl", "4e", 0, 0.2087, 0.25], ["Ce", "4e", 0, 0.7751, 0.25], ["W", "8f", 0.1922, 0.4988, 0.7309], ["O", "8f", 0.0242, 0.3952, 0.9759], ["O", "8f", 0.1342, 0.0773, 0.6899], ["O", "8f", 0.1862, 0.4322, 0.4391], ["O", "8f", 0.2324, 0.1548, 0.1382]], "relaxed_in": "r²SCAN+U (U = 1 eV on Ce and 3 eV on W)", "starting_structure": "a calculated one from the Materials Project"}, "ground_state": {"method": "r²SCAN+U", "program": "dft", "energy_above_hull_meV_per_atom": 0}, "notes_on_the_results": {"notes": ["By their coarse meshes of k-points, the list's energies can be several meV off.", "The lowest orders that were compared lie within 1 meV per magnetic atom of each other, so in this method the crystal would order only below about 10 K, if at all, unless other pairs of spins couple more strongly.", "Learned potentials relaxed some other structures of this formula and put them higher, and DFT didn't calculate them, so one may still be lower.", "The magnetic order is undecided, since the lowest states are too close to rank with confidence. One of them has a net moment of 1.0 μB per formula unit, and the values are for another. Spins are opposed in all of the Ce–Ce pairs at 4.19 Å. The spins form alternating (110) layers, 3.0 to 3.6 Å apart.", "This is the lowest state found from ten collinear starts. The list's distances and energies, per Ce, are from rougher runs with fewer k-points, on the structure relaxed from parallel spins. With the full k-points, and relaxed only where that promised a gain, this state lies 0.2 meV per Ce below parallel spins. Relaxing this order promised next to no gain, so its structure is the one to which the parallel start relaxed. The gap depends on the order: in r²SCAN+U and on the same k-points, another state, with a net moment of 1.0 μB per formula unit, has a gap that is 0.05 eV narrower. The list leaves out further states, from −0.1 up."]}}